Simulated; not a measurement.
{"formula": "Ti2AlN", "space_group": "P6_3/mmc", "property": "the elastic constants, and the bulk, shear and Young's moduli", "method": {"name": "small strains, starting from the crystal as relaxed in LDA", "program": "our DFT code", "run_in": "LDA", "as_run": ["Our DFT code strained the relaxed crystal, in LDA."], "in_general": "The cell is strained slightly along each independent direction, its atoms are relaxed, and the elastic constants are read from the stresses, in the ground state's own method and magnetic order. The moduli are Hill's means for a dense polycrystal at 0 K. They say how a perfect crystal gives at first, and nothing of when it yields or breaks. Our DFT code, VASP or ABINIT gives the forces and stresses, and our own scripts fit the constants to them. Outside our DFT code they also relax the atoms, and they correct VASP's stress for its cutoff."}, "notes": ["Our DFT code strained the relaxed crystal, in LDA."], "values": {"bulk_modulus_in_GPa": 174, "shear_modulus_in_GPa": 129, "Young's_modulus_in_GPa": 310}, "structure": {"cell": {"a": 2.941, "c": 13.411}, "sites": [["Ti", "4f", "1/3", "2/3", 0.5851], ["Al", "2c", "1/3", "2/3", 0.25], ["N", "2a", 0, 0, 0]], "relaxed_in": "LDA", "starting_structure": "a calculated one from the Materials Project"}, "notes_on_the_results": {"notes": ["Elastic constants in GPa (atoms relaxed under strains of about 2%, x along a and y in the plane of a and b): C₁₁ = 343, C₁₂ = 79.0, C₁₃ = 103, C₃₃ = 312, C₄₄ = 139.", "A polycrystal, by Hill's mean: bulk modulus 174 GPa, shear modulus 129 GPa, Young's modulus 310 GPa, Poisson's ratio 0.20."]}, "run_times": {"this_calculation": ["Our DFT code, LDA relaxation in a fixed cell for the elastic constants, 4 runs (8 atoms, 2,645 k-points): from 11 s (3 steps) to 50 s (5 steps) on 16 vCPUs, summing to 99 s."]}}